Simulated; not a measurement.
{"formula": "Cs3TlMo2O8", "space_group": "P-3m1", "property": "relaxed structure and formation energy", "method": {"name": "r²SCAN", "program": "our DFT code", "known_error": "On oxides and halides in our tests, it missed measured formation enthalpies by 0.07 eV per atom and volumes by 1% on average. Its competing phases and elements may have used any of our builds. Put on one zero, their energies agreed within 0.13 meV per atom in nine of ten, but about one magnetic run in fifty ended in another state."}, "notes": ["A learned potential took the relaxation's first steps, and DFT finished it. No distortion of lower symmetry was looked for, except any that an order of spins or orbitals brings, so the crystal may be unstable against one.", "The values with spin–orbit coupling rest on a further run, with no atom moved. All the others leave it out. In our tests on six compounds, our DFT code and VASP differed by 0.01 eV per atom on average in the coupling's effect on the formation energy.", "The hull is built from a list of measured and predicted phases of these elements, in the same method. Most of those were relaxed by a learned potential and then loosely by DFT, which in a few left the potential's cell as it was.", "In our tests the cohesive energies of 22 transition metals missed by 0.4 eV per atom on average, and a compound carries its elements' errors in proportion.", "Without spin–orbit coupling, which lowers free atoms of Tl, Pb, Bi and Po, the cohesive energy is too high.", "A label such as Cs1 counts that element's sites, in the structure's order.", "The formation energy is relative to bcc Cs, hcp Tl, bcc Mo and O₂ molecules.", "Our list of phases has no other structure of this formula, so none was compared.", "In a wide-gap oxide of Ti, V, Nb, Ta, Mo or W, the gap in r²SCAN is typically 0 to 15% below the measured edge of absorption, by our tests.", "With spin–orbit coupling a gap in r²SCAN is usually too narrow, so it needn't be nearer the real one than the gap without."], "values": {"formation_energy_eV_per_atom": -2.134, "energy_above_hull_meV_per_atom": 3, "cohesive_energy_eV_per_atom": 4.86, "band_gap_eV": 4.31, "gap_is_direct": false, "least_direct_gap_eV": 4.36, "density_g_per_cm3": 4.91, "volume_Å3_per_atom": 22.31, "magnetic_order": "none", "formation_energy_with_spin_orbit_eV_per_atom": -2.121, "band_gap_with_spin_orbit_eV": 4.11, "least_direct_gap_with_spin_orbit_eV": 4.13, "dimensions_of_bonding": 3, "is_polar": false, "nearest_neighbours_Å": {"Mo–O": 1.75, "Tl–O": 2.79, "Cs–O": 2.88}, "neighbours": {"Cs1": "12 O (6 at 3.20 and 6 at 3.77 Å)", "Cs2": "10 O (1 at 2.88, 6 at 3.30 and 3 at 3.62 Å)", "Tl": "6 O at 2.79 Å [TlO₆ octahedron, angles 82 to 98°]", "Mo": "4 O (1 at 1.75 and 3 at 1.78 Å) [MoO₄ tetrahedron]", "O1": "1 Mo at 1.75 Å and 4 Cs (1 at 2.88 and 3 at 3.77 Å)", "O2": "1 Mo at 1.78 Å, 1 Tl at 2.79 Å (Mo–O–Tl 160°) and 4 Cs (1 at 3.20, 2 at 3.30 and 1 at 3.62 Å)"}, "shortest_distances_of_other_pairs_Å": {"Cs–Mo": 3.84}, "lowest_mixture_of_other_formulas": [{"formula": "Cs2MoO4", "space_group": "Pnma", "share_of_atoms": 0.75, "formation_energy_eV_per_atom": -2.291, "structure_is_from": "the Materials Project"}, {"formula": "Tl2MoO4", "space_group": "C2", "share_of_atoms": 0.25, "formation_energy_eV_per_atom": -1.676, "structure_is_from": "the Materials Project"}], "energy_above_that_mixture_meV_per_atom": 3}, "structure": {"cell": {"a": 6.525, "c": 8.471}, "sites": [["Cs", "1a", 0, 0, 0], ["Cs", "2d", "1/3", "2/3", 0.337], ["Tl", "1b", 0, 0, 0.5], ["Mo", "2d", "1/3", "2/3", 0.7901], ["O", "2d", "1/3", "2/3", 0.997], ["O", "6i", 0.1862, 0.8138, 0.716]], "relaxed_in": "r²SCAN", "before_relaxation": {"source": "a calculated one from the Alexandria database", "space_group": "P-3m1", "cell": {"a": 6.683, "c": 8.61}, "sites": [["Cs", "1a", 0, 0, 0], ["Cs", "2d", "1/3", "2/3", 0.328], ["Tl", "1b", 0, 0, 0.5], ["Mo", "2d", "1/3", "2/3", 0.7856], ["O", "2d", "1/3", "2/3", 0.9925], ["O", "6i", 0.1867, 0.8133, 0.7128]]}}, "notes_on_the_results": {"notes": ["Through its 6 O, Tl shares corners with 6 Mo. Through its 4 O, Mo shares corners with 3 Tl. That count leaves out Cs.", "No moments survive from a start with parallel spins.", "The band gap is indirect, from H to L. The least direct gap lies at a point near k = (0.36, 0.28, 0.5). Here k is in the reciprocal axes of the conventional cell."]}, "run_times": {"relaxation_and_ground_state": ["The learned potential PET-MAD, first guess at the structure, which DFT may not use (14 atoms): 10 s on 4 vCPUs (AMD EPYC).", "Our DFT code, r²SCAN single point, 3 runs (14 atoms): from 7 s (18 k-points) to 17 s (36 k-points, spin-polarised) on 4 vCPUs (Intel Xeon), summing to 40 s.", "Our DFT code, r²SCAN relaxation (14 atoms, 36 k-points, 5 steps): 13 s on 4 vCPUs (Intel Xeon).", "Our DFT code, r²SCAN single point with band energies, 2 runs (14 atoms, 36 k-points): 19 s (bands at 46 k-points) and 24 s (bands at 47 k-points) on 4 vCPUs (Intel Xeon).", "Our DFT code, r²SCAN+SOC single point with band energies, 2 runs (14 atoms, 18 k-points): 5 s (bands at 12 k-points) and 5 s (with a search for the band edges over many further k-points) on 16 vCPUs (AMD EPYC).", "Together these used 9.7 vCPU-minutes."]}}